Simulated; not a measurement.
{"formula": "ZrPdAl2", "space_group": "Cmcm", "property": "optical response and colour of a metal", "method": {"name": "r²SCAN", "program": "dft", "known_error": "In our tests on 21 metals, its reflectance near 633 nm missed the measured one by 4 percentage points in the median, but by 19 to 28 in copper, TiN and AuAl₂, and in an earlier test by 38 in VN."}, "notes": ["The spectrum is that of independent particles, without local fields or spin–orbit coupling. The free electrons' damping isn't calculated, but taken as 0.1 eV. The transitions between bands are smeared by 0.1 eV, and their lifetimes, which would smooth peaks and dips, are left out.", "A reflectance is a flat surface's at normal incidence, and the colour is that of its mirror reflection in daylight. They and ε are means over polarisations. The film is free-standing and has that mean ε, and the sunlight is AM1.5G. The sphere is far smaller than the wavelength, and a value for a range is a mean over photon energy.", "The lowest plasmon is taken as the first energy at which ε₁ rises through zero with an ε₂ under 2, or under 5 if that zero is sharp. The strongest peak of energy loss can lie far higher. Over 8 eV ε₁ often grazes zero, so the plasmon can be many eV wide, and another zero could have counted. Its energy hasn't been tested against measurement."], "structure": {"cell": {"a": 4.23, "b": 9.914, "c": 6.502}, "sites": [["Zr", "4c", 0, 0.0727, 0.25], ["Pd", "4c", 0, 0.7927, 0.25], ["Al", "8f", 0, 0.3682, 0.0487]], "relaxed_in": "r²SCAN", "starting_structure": "a calculated one from the Alexandria database"}, "values": {"unscreened_plasma_energy_of_free_electrons_eV": 3.91, "least_unscreened_plasma_energy_over_polarisations_eV": 3.54, "polarisation_of_plasmon_and_onset": "along b", "lowest_plasmon_eV": 15.78, "interband_onset_eV": null, "reflectance_percent": {"450 nm": 48, "550 nm": 54, "633 nm": 56, "650 nm": 56}, "permittivity_at_633_nm": {"ε1": 0.53, "ε2": 24}, "interband_ε2": {"0.5 eV": 20, "0.75 eV": 19, "1 eV": 24, "1.25 eV": 30, "1.5 eV": 27, "2 eV": 24, "3 eV": 12, "5 eV": 12}, "colour_CIELAB": {"L*": 78, "a*": 1, "b*": 5, "C*": 5}, "sunlight_absorbed_by_an_opaque_piece_percent": 46, "daylight_through_a_10_nm_film_percent": 24, "width_of_hyperbolic_range_eV": 0.0, "absorption_of_a_small_sphere_in_water_um2_per_um3": {"400 to 700 nm": 15, "700 to 1350 nm": 4.5}, "mean_interband_ε2_from_800_to_2500_nm": 24}, "ground_state": {"method": "r²SCAN", "program": "dft", "energy_above_hull_meV_per_atom": 35, "magnetic_order": "none"}, "notes_on_the_results": {"notes": ["The free electrons' plasma energy is 3.91 eV (3.9 along a, 4.3 along b and 3.5 along c). The plasmon is given for light polarised along b, where the crystal conducts best. That polarisation's ε₁ first rises through zero at 0.81 eV, but with an ε₂ of 20 that is too damped to count as a plasmon. The lowest zero that is sharp, or has little loss, is the plasmon at 15.78 eV.", "Up to 8 eV, the mean ε₂ of the transitions between bands has local peaks of 30 at 1.3 eV and 12 at 5.2 eV. For light polarised along b, the ε₂ of the transitions between bands is already over 1 at 0.3 eV, the lowest energy that is looked at, so no onset is given. A clear window, in which it stays under 1 just above the plasmon, is looked for only where the plasmon lies under 5 eV.", "At 633 nm, by axis, ε is −1.9 + 17i along a, −0.05 + 34i along b and 3.6 + 22i along c. Depending on the polarisation, it reflects 54% along a, 62% along b and 53% along c, a contrast of 9 points.", "The absorption of a small sphere of it in water has no strong, clear peak between 0.5 and 5 eV, but rises to 39 μm² per μm³ by 5 eV. The sphere's plasmon needs ε₁ near −3.5 and a small ε₂.", "From 1.81 eV to 3.90 eV, ε₁ is negative for one polarisation and positive for another, and that is the widest of several such stretches. But to count as hyperbolic it has to be larger in size than ε₂ in both, and no such range is 0.05 eV wide. Within that stretch it comes nearest at 2.57 eV, where ε is 3.9 + 9.0i along a, −5.6 + 13i along b and −0.84 + 19i along c."]}, "run_times": {"this_property": ["r²SCAN single point with independent-particle optics (8 atoms, 480 k-points, 240-point k-mesh for the optics, 99 bands, k·p interpolation between the k-points): 74 s on 4 vCPUs (AMD EPYC)."]}}